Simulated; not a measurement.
{"formula": "Ba4NbAs4", "space_group": "P4_2/nmc", "property": "band gap", "method": {"name": "HSE06, without phonons or spin–orbit coupling", "program": "dft", "known_error": "In our tests HSE06 and r²SCAN disagreed on which magnets are half-metals, as on Co₂MnSi and Co₂FeSi, and we have no test of one spin's gap against measurement."}, "notes": ["HSE06 exaggerates a metal's splitting of the spins, and can make a half-metal of one that really has no such gap, or no moments.", "An atomic sphere holds only a third to three quarters of a 4d or 5d ion's spin."], "caution": "The crystal's structure or ground state is in some doubt; see the notes after the results.", "values": {"band_gap_eV": 0.0, "gap_of_one_spin_eV": 1.58, "sizes_of_the_largest_moments_within_atomic_spheres_μB": {"Nb": 0.22}}, "structure": {"origin_choice": 2, "cell": {"a": 9.441, "c": 6.908}, "sites": [["Ba", "8g", 0.25, 0.0281, 0.5712], ["Nb", "2a", 0.75, 0.25, 0.75], ["As", "8g", 0.25, 0.529, 0.0506]], "relaxed_in": "r²SCAN+rVV10", "starting_structure": "a calculated one from the Alexandria database"}, "ground_state": {"method": "r²SCAN+rVV10", "program": "dft", "energy_above_hull_meV_per_atom": 74, "band_gap_eV": 0.0, "magnetic_order": "ferromagnetic"}, "notes_on_the_results": {"notes": ["It is a half-metal in HSE06: the minority spin has a gap of 1.58 eV, with the Fermi level about 1.4 eV above the gap's lower edge.", "In r²SCAN+rVV10 it isn't a half-metal.", "The remaining notes are on the crystal's structure and ground state.", "DFT often gives a metal weak moments that the real one lacks, so this one's may not be real."]}, "run_times": {"this_property": ["HSE06 single point with band energies (18 atoms, 36 k-points, bands at 9 k-points, spin-polarised): 1.7 min on 32 vCPUs (Intel Xeon)."]}}